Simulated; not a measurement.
{"formula": "Ba2InSbSe5", "space_group": "Cmc2_1", "property": "point defect", "of": {"defect": "In on Sb's site"}, "method": {"name": "HSE06 supercell at one k-point, with the atoms held where r²SCAN+rVV10 left them after a search in PBEsol, and corrected for its size", "program": "VASP 6.6.1, with our DFT code for the band gap and the permittivities, and pydefect 0.10.1 for the correction"}, "notes": ["Charges from 0 to −2 were calculated, in a supercell of 54 atoms whose images lie 11.5 Å apart. There, at one mean-value k-point, away from Γ, VASP relaxed nine defect structures with PBEsol, and then, with r²SCAN+rVV10, the best at each charge that the defect held. A relaxation stops, often at its first step in the second functional, once it is predicted to gain under 4 meV more in the first or 8 meV in the second, and that gain is counted. One that runs out of steps may have up to 50 meV left. The size correction (after Kumagai and Oba) uses a static permittivity taken as 15 to over 200 by axis. In our DFT code's perturbation theory with r²SCAN a polar vibration is imaginary, at 38i cm⁻¹, so the crystal has no static permittivity of its own, and that vibration is taken as real and very soft.", "Only the nearest neighbours are listed, so longer bonds may be left out.", "The remaining notes are on the crystal's structure and ground state.", "Without spin–orbit coupling, a narrow gap in r²SCAN+rVV10 of a compound of Sb, Te, Hg or Tl can be too wide as well as too narrow."], "caution": "Some of these results are doubtful; see the notes after them.", "values": {"host_band_gap_eV": 1.48, "stable_charges": [0, -2], "further_charges_may_be_stable": true, "transition_levels": [{"charges": "0/-2", "above_valence_band_eV": 1.39, "below_conduction_band_eV": 0.09}]}, "structure": {"cell": {"a": 4.304, "b": 19.022, "c": 13.157}, "sites": [["Ba", "4a", 0, 0.1134, 0], ["Ba", "4a", 0, 0.1297, 0.3788], ["In", "4a", 0, 0.4393, 0.2418], ["Sb", "4a", 0, 0.218, 0.6658], ["Se", "4a", 0, 0.0439, 0.6306], ["Se", "4a", 0, 0.2836, 0.0252], ["Se", "4a", 0, 0.3104, 0.3213], ["Se", "4a", 0, 0.3545, 0.687], ["Se", "4a", 0, 0.4963, 0.9121]], "relaxed_in": "r²SCAN+rVV10", "starting_structure": "a measured one from the Crystallography Open Database"}, "ground_state": {"method": "r²SCAN+rVV10", "program": "our DFT code", "energy_above_hull_meV_per_atom": 0, "magnetic_order": "none"}, "notes_on_the_results": {"notes": ["By its imaginary polar vibration the perfect crystal would distort at 0 K, and these numbers are for the undistorted form.", "VASP then ran HSE06 on three of the defect's structures and on the perfect cell, with the atoms held. Those are the states that were stable in r²SCAN or might become so, and the hybrid hasn't tested any other charge. The valence-band top is the perfect cell's highest level, moved by r²SCAN's step from its k-point to the true top, and the gap of 1.5 eV is HSE06's by our DFT code. These values leave out spin–orbit coupling, which narrows the ground state's gap by 0.03 eV.", "As the Fermi level rises through the gap, the defect's charge goes from 0 to −2. (0/−2) lies 1.39 eV above the valence-band top and 0.09 eV below the conduction-band bottom. It takes more than one electron at once, but there the charge −1 lies 0.09 eV higher, so near that a negative U isn't shown. No positive state was found to be stable in the gap.", "Counting from the valence-band top, the study from r²SCAN+rVV10's energies, in the same gap, has (0/−2) at 1.36 eV.", "At a charge of −2, it has 5 Se at 2.86 to 3.14 Å, where Sb had 5 Se at 2.61 to 3.02 Å. At a charge of 0, it has 5 Se at 2.59 to 2.83 Å, where Sb had 5 Se at 2.61 to 3.02 Å.", "No run was made at a positive charge, since the search stops where PBEsol shows no level of the defect's own for more holes, so such a state isn't ruled out. That near the conduction-band bottom, and at so high a charge, (0/−2) may not lie in the gap at all, given the error of the correction for the cell's size. Not every starting structure settled in the search for a distortion that traps a hole at a charge of −2, so a lower state at a charge of −1 may have been missed."], "on_the_method": {"known_error": "This sort of defect wasn't checked systematically, but donors' levels deeper than 0.1 eV were 0.3 eV from measured ones on average, and anion vacancies' 0.5 eV."}}, "run_times": {"this_property": ["Our DFT code, r²SCAN single point, 2 runs (18 atoms): 50 s (20 k-points) and 2.4 min (80 k-points) on 4 vCPUs (Intel Xeon).", "Our DFT code, r²SCAN single point with band energies, 2 runs (18 atoms, 20 k-points): 12 s (bands at 21 k-points) and 18 s (bands at 49 k-points) on 16 vCPUs (AMD EPYC).", "Our DFT code, r²SCAN single point with band energies (18 atoms, 20 k-points, bands at 17 k-points): 2.0 min on 4 vCPUs (Intel Xeon).", "Our DFT code, HSE06 single point with band energies (18 atoms, 40 k-points, bands at 2 k-points): 6.8 min on 32 vCPUs (AMD EPYC).", "Our DFT code, r²SCAN single point with band energies (18 atoms, 60 k-points, bands at 4 k-points): 43 s on 4 vCPUs (AMD EPYC).", "Our DFT code, r²SCAN DFPT Γ-point phonons, permittivity and Born charges with their ground state (18 atoms, 40 k-points, further k-points of its own for the field's response): 3.2 min on 16 vCPUs (AMD EPYC).", "Our DFT code, r²SCAN DFPT Γ-point phonons with their ground state (18 atoms, 120 k-points): 3.2 min on 16 vCPUs (AMD EPYC).", "pydefect, finite-size charge corrections, 16 runs: 3 to 6 s each on 4 vCPUs, summing to 60 s.", "Its runs, timed or not, include those on the perfect crystal, and the semilocal search for the defect's structures."]}}